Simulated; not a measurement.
{"formula": "Ba4Sc3O10", "space_group": "I4/mmm", "property": "Bader charges", "method": {"name": "r²SCAN, with Bader's analysis of the density", "program": "our DFT code", "known_error": "In our tests on over 100 crystals, our DFT code's and VASP's mean charges of an element differed by 0.01 e in the median, and by about 0.3 e at most, in perchlorates, where our DFT code's match a calculation with all the electrons."}, "notes": ["A Bader charge is not an oxidation state: in a salt it's usually smaller, and in an alloy it also counts how the atoms share the space.", "Our own script averages the atoms' charges, and gives any maximum of the density on a bond between two like atoms of a non-metal or metalloid to those atoms.", "Electrons between the atoms, as in an electride, count as an atom's unless the density has a maximum there.", "The remaining notes are on the crystal's structure and ground state.", "Without a U, r²SCAN can turn an insulating oxide or halide with moments into a metal.", "r²SCAN can give a metal moments that are too large, or that the real one lacks, and can choose the wrong order."], "caution": "The crystal's structure or ground state is in some doubt; see the notes after the results.", "structure": {"cell": {"a": 4.181, "c": 29.993}, "sites": [["Ba", "4e", 0, 0, 0.2984], ["Ba", "4e", 0, 0, 0.4311], ["Sc", "2a", 0, 0, 0], ["Sc", "4e", 0, 0, 0.1392], ["O", "4c", 0, 0.5, 0], ["O", "4e", 0, 0, 0.0698], ["O", "4e", 0, 0, 0.2098], ["O", "8g", 0, 0.5, 0.1392]], "relaxed_in": "r²SCAN", "starting_structure": "a calculated one from the Alexandria database"}, "values": {"mean_charges_e": {"Ba": 1.57, "Sc": 2.07, "O": -1.25}, "mean_basin_volumes_Å3": {"Ba": 23.3, "Sc": 8.1, "O": 14.5}}, "ground_state": {"method": "r²SCAN", "program": "our DFT code", "energy_above_hull_meV_per_atom": 91, "magnetic_order": "ferromagnetic", "kind_of_order_is_decided_in_this_method": false}, "notes_on_the_results": {"notes": ["The remaining notes are on the crystal's structure and ground state.", "The magnetic order is undecided, since the lowest states are too close to rank with confidence."]}, "run_times": {"this_property": ["Our DFT code, r²SCAN single point with Bader charges (17 atoms, 324 k-points, spin-polarised): 34 s on 16 vCPUs (AMD EPYC)."]}}